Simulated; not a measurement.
{"formula": "ScAlCr2S6", "space_group": "R3", "property": "magnetocrystalline anisotropy and orbital moments", "method": {"name": "r²SCAN with spin–orbit coupling, in the projected form, by second variation, without the spins' canting", "program": "dft", "known_error": "On insulators with first-row d³ or high-spin d⁵ ions in our tests, it missed the measured anisotropy by up to 0.35 meV per magnetic atom. On eight of those in the DFT code, second variation missed by up to 0.13 meV, which was half of that crystal's measured value, and gave the wrong sign for one with a tiny anisotropy. r²SCAN has no unique form for spins that can tilt. On 60 random magnets with small cells, in the DFT code but with older PAW data and coarser k-meshes, the spin–orbit part in its multicollinear form, which we trust less, differed from the projected form's by a median of 21%, and had the other sign for 6."}, "notes": ["The anisotropy is for 0 K, and includes the dipolar energy. We haven't tested the orbital moments against measurements.", "An element's sites are numbered as they come in the structure.", "The remaining notes are on the crystal's structure and ground state.", "r²SCAN can choose the wrong magnetic order, or give one to a crystal that really has none."], "caution": "Some of these results are doubtful; see the notes after them.", "values": {"anisotropy_constant_MJ_per_m3": -0.0098, "anisotropy_energy_meV_per_magnetic_atom": -0.0055, "easy_plane_at_right_angles_to": "c", "direction_is_clear_of_the_known_error": false, "spin_magnetisation_T": 0.39, "orbital_moments_μB": {"spins along c": {"Cr1": -0.017, "Cr2": -0.016}, "spins along a": {"Cr1": -0.016, "Cr2": -0.016}}}, "structure": {"cell": {"a": 6.132, "c": 16.691}, "sites": [["Sc", "3a", 0, 0, 0], ["Al", "3a", 0, 0, 0.4987], ["Cr", "3a", 0, 0, 0.3075], ["Cr", "3a", 0, 0, 0.8091], ["S", "9b", 0.003, 0.3189, 0.8997], ["S", "9b", 0.0173, 0.7076, 0.4049]], "relaxed_in": "r²SCAN", "starting_structure": "a calculated one from the Alexandria database"}, "ground_state": {"method": "r²SCAN", "program": "dft", "energy_above_hull_meV_per_atom": 68, "magnetic_order": "ferromagnetic"}, "notes_on_the_results": {"notes": ["Spin–orbit coupling is added to the collinear state by second variation. In r²SCAN the spin moments within atomic spheres are Cr1 2.78, Cr2 2.73, S1 −0.04, S2 −0.05 μB. Without spin–orbit coupling, and on a rough k-mesh, the gap is about 1.1 eV.", "The spins come out lying in the plane at right angles to c. Along c they cost 0.0055 meV per magnetic atom more, so K = −0.0098 MJ/m³, to within about 0.0039 from the k-points and their smearing. K is less than semilocal functionals usually miss by in an insulator, so which direction is easier isn't settled.", "In meV per magnetic atom, the energy along a less that along c is made of −0.0070 from spin–orbit coupling in second variation and +0.0015 from the dipolar fields between the atoms (without a sample's shape). Half the change in each element's spin–orbit energy is Sc −0.0002, Al +0.0000, Cr −0.0073, S +0.0006. That splits what two elements cause together equally between them, and would add up to the first part if second order were exact.", "Orbital moments are means over a site's atoms, projected on orthogonalised (Löwdin) atomic orbitals, in second variation, and positive where parallel to the atom's spin.", "The anisotropy field 2|K|/M would be 0.064 T, but no field, magnetic hardness or energy product is given as a value, since K's sign isn't settled.", "The dipolar part is summed over the spin density of the run without spin–orbit coupling. It leaves out each atom's field on itself, taking an atom to be all the points that lie nearest to it. With touching spheres as the atoms, it would be +0.0016 meV per magnetic atom, in place of +0.0015.", "In its projected form, r²SCAN sees the spin density only along the direction that is being tested, so a tilt of the spins away from that direction has no exchange field. Symmetry lets the spins cant when they lie along some of these directions. The projected form leaves out the energy of that canting, which can exceed the whole anisotropy, and reverse its sign. Second variation in the multicollinear form, which includes canting but can also give an ion a false anisotropy, above all one of spin ½, would make the whole energy along a less that along c −0.0263 meV per magnetic atom, in place of −0.0055.", "The finest k-mesh has 512 points, with a smearing of 0.05 eV. The directions are compared by their free energies at that smearing. The PAW data and the cutoff, of 528 eV, are the defaults of the DFT code.", "The remaining notes are on the crystal's structure and ground state.", "Without a U, the gap in r²SCAN of a compound with moments on an open d shell can be several times too narrow."]}, "run_times": {"this_property": ["r²SCAN single point (10 atoms, 4×4×4 k-mesh, spin-polarised): 12 s on 4 vCPUs (Intel Xeon).", "NumPy and SciPy, dipolar sum over the spin density: 6 s on 4 vCPUs (Intel Xeon).", "r²SCAN single point with force-theorem magnetic anisotropy, continued from the converged state, 2 runs (10 atoms, 4×4×4 k-mesh, 8×8×8 k-mesh for the non-self-consistent bands, spin-polarised): 81 s to 1.7 min each on 4 vCPUs (Intel Xeon).", "Together these used 14 vCPU-minutes."]}}